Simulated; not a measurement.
{"formula": "RbLi2(IO3)3", "space_group": "P2_1/c", "property": "Bader charges", "method": {"name": "r²SCAN, with Bader's analysis of the density", "program": "our DFT code", "known_error": "In our tests on over 100 crystals, our DFT code's and VASP's mean charges of an element differed by 0.01 e in the median, and by about 0.3 e at most, in perchlorates, where our DFT code's match a calculation with all the electrons."}, "notes": ["Sites are numbered by element in the order of the structure's list, and are given only where an element's atoms differ by 0.05 e or more.", "A Bader charge is not an oxidation state: in a salt it's usually smaller, and in an alloy it also counts how the atoms share the space.", "Our own script averages the atoms' charges, and gives any maximum of the density on a bond between two like atoms of a non-metal or metalloid to those atoms.", "The values leave out spin–orbit coupling.", "The remaining notes are on the crystal's structure and ground state.", "The gap in r²SCAN is typically 20 to 30% too narrow, by our tests."], "structure": {"cell": {"a": 8.342, "b": 11.11, "c": 11.289, "beta": 111.61}, "sites": [["Rb", "4e", 0.2099, 0.0433, 0.1604], ["Li", "4e", 0.1281, 0.2156, 0.8614], ["Li", "4e", 0.4843, 0.7113, 0.6501], ["I", "4e", 0.0887, 0.68, 0.9531], ["I", "4e", 0.2764, 0.5558, 0.3235], ["I", "4e", 0.4144, 0.1307, 0.5642], ["O", "4e", 0.0311, 0.7374, 0.3034], ["O", "4e", 0.0979, 0.2243, 0.5111], ["O", "4e", 0.1535, 0.5398, 0.1544], ["O", "4e", 0.1515, 0.0431, 0.8835], ["O", "4e", 0.2418, 0.7129, 0.5525], ["O", "4e", 0.3599, 0.2062, 0.4115], ["O", "4e", 0.3681, 0.58, 0.9123], ["O", "4e", 0.4563, 0.0413, 0.833], ["O", "4e", 0.4702, 0.2423, 0.1727]], "relaxed_in": "r²SCAN", "starting_structure": "a measured one from the Crystallography Open Database"}, "values": {"mean_charges_e": {"Rb": 0.89, "Li": 0.9, "I": 2.68, "O": -1.19}, "charges_of_unlike_sites_e": {"O1": -1.21, "O2": -1.21, "O3": -1.15, "O4": -1.2, "O5": -1.19, "O6": -1.23, "O7": -1.17, "O8": -1.21, "O9": -1.18}, "mean_basin_volumes_Å3": {"Rb": 26.1, "Li": 3.1, "I": 17.5, "O": 17.5}}, "ground_state": {"method": "r²SCAN", "program": "our DFT code", "energy_above_hull_meV_per_atom": 0, "magnetic_order": "none"}, "run_times": {"this_property": ["Our DFT code, r²SCAN single point with Bader charges (60 atoms, 48 k-points): 40 s on 16 vCPUs (AMD EPYC)."]}}